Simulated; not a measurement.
{"formula": "Mg5Si2O8F2", "space_group": "P2_1/c", "property": "surface energy and band edges", "of": {"face": "(1 0 0)", "termination": "Mg, with F at 0.19 Å beneath it as cut"}, "method": {"name": "r²SCAN on a slab, with HSE06 for the band edges that are marked so", "program": "dft", "known_error": "In our tests on ten faces, ionisation energies were on average 0.4 eV off in HSE06 and 0.8 in r²SCAN, and up to 1.1 and 1.7 too low (MgO), and seven faces' affinities 0.3 and 0.4 eV off on average, and up to 0.9 and 1.2; the surface energy is untested."}, "notes": ["The band edges are the crystal's own, and leave out the face's states in the gap.", "The cut breaks 8.3 Mg–F (2.02 Å) and 8.3 Mg–O (1.99 Å) bonds per nm², for the two new faces together.", "The slab is bare and stoichiometric. A learned potential (PET-OMat) chose its cut and starting positions, from which r²SCAN relaxed it, with its middle held. A reconstruction may have been missed.", "The remaining notes are on the crystal's structure and ground state.", "The gap in r²SCAN is typically 20 to 30% too narrow, by our tests."], "caution": "Some of these results are doubtful; see the notes after them.", "structure": {"cell": {"a": 7.784, "b": 4.726, "c": 10.232, "beta": 109.22}, "sites": [["Mg", "2a", 0, 0, 0], ["Mg", "4e", 0.1983, 0.0077, 0.3282], ["Mg", "4e", 0.4202, 0.0077, 0.1128], ["Si", "4e", 0.2041, 0.5768, 0.1443], ["O", "4e", 0.026, 0.725, 0.1678], ["O", "4e", 0.2066, 0.2353, 0.1453], ["O", "4e", 0.2079, 0.7218, 0.9991], ["O", "4e", 0.3762, 0.731, 0.2604], ["F", "4e", 0.3944, 0.2235, 0.9399]], "relaxed_in": "r²SCAN", "starting_structure": "a measured one from the Crystallography Open Database", "slab": {"atoms": 102, "thickness_A": 22.0, "surface_cell": {"a": 4.73, "b": 10.23, "gamma": 90.0}}}, "values": {"surface_energy_J_per_m2": 1.31, "ionisation_energy_eV": 6.47, "electron_affinity_eV": 0.51, "ionisation_energy_hse06_eV": 7.29, "electron_affinity_hse06_eV": 0.27, "gap_at_face_eV": 5.23, "empty_surface_states_below_conduction_bottom_eV": 0.74, "tensile_surface_stress_averaged_over_directions_N_per_m": 0.1, "outer_atoms_move_out_from_slab_middle_A": {"Mg": -0.24}}, "ground_state": {"method": "r²SCAN", "program": "dft", "energy_above_hull_meV_per_atom": 0, "magnetic_order": "none"}, "notes_on_the_results": {"notes": ["The lowest of the face's empty states lies only 1.25 eV under the vacuum level, and so may reach well outside the face."]}, "run_times": {"this_property": ["The learned potential PET-OMat, first guess at the structure, which DFT may not use (34 atoms): 10 s on 4 vCPUs (AMD EPYC).", "The learned potential PET-OMat, screening and relaxations of candidate slabs, 4 runs: from 2.2 min (at most 128 atoms, 1 face) to 11 min (at most 128 atoms, 12 faces) on 16 vCPUs (AMD EPYC), summing to 21 min.", "r²SCAN relaxation in a fixed cell, 2 runs (102 atoms, 8 k-points, cell with vacuum): 83 s (5 steps) and 2.0 min (6 steps) on 16 vCPUs.", "r²SCAN relaxation in a fixed cell (68 atoms, 8 k-points, cell with vacuum, 5 steps): 4 s on one H100 GPU.", "r²SCAN single point, 3 runs: from 15 s (34 atoms, 40 k-points) to 3.0 min (68 atoms, 10 k-points, cell with vacuum) on 4 vCPUs, summing to 5.8 min.", "r²SCAN single point (34 atoms, 50 k-points): 5 s on 16 vCPUs (AMD EPYC).", "r²SCAN single point (102 atoms, 10 k-points, cell with vacuum): 4 s on one H100 GPU.", "r²SCAN relaxation in a fixed cell, 5 runs (cell with vacuum): from 38 s (68 atoms, 12 k-points, 6 steps) to 1.8 min (170 atoms, 8 k-points, 5 steps) on 16 vCPUs, summing to 5.8 min.", "r²SCAN single point, 10 runs: from 7 s (34 atoms, 45 k-points) to 98 s (170 atoms, 10 k-points, cell with vacuum) on 16 vCPUs (AMD EPYC), summing to 5.5 min.", "r²SCAN single point with band energies, 4 runs (cell with vacuum): from 55 s (102 atoms, 10 k-points, bands at 18 k-points) to 2.6 min (170 atoms, 10 k-points, bands at 18 k-points) on 16 vCPUs (AMD EPYC), summing to 7.7 min.", "r²SCAN single point with band energies, 2 runs (34 atoms, bands at 1 k-point): 11 s (18 k-points) and 15 s (30 k-points) on 4 vCPUs (AMD EPYC).", "HSE06 single point (34 atoms, 18 k-points): 20 s on 16 vCPUs (Intel Xeon).", "HSE06 single point, 4 runs (cell with vacuum): from 78 s (68 atoms, 6 k-points) to 2.0 min (102 atoms, 3 k-points) on 16 vCPUs (AMD EPYC), summing to 6.8 min.", "Together these used 14 vCPU-hours and 8 s of an H100.", "These runs were for 4 cuts of its faces together."]}}